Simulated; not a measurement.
{"formula": "C18H36I20N4", "space_group": "P-1", "property": "relaxed structure and formation energy", "method": {"name": "r²SCAN+rVV10", "program": "dft", "known_error": "On molecular and organic crystals with hydrogen in our tests, none with a Hubbard U, it put 14 formation energies 0.1 eV per atom below their measured enthalpies, and made volumes 5% too small, on average. Its competing phases and elements may have used any of our builds. Put on one zero, their energies agreed within 0.13 meV per atom in nine of ten, but about one magnetic run in fifty ended in another state."}, "notes": ["The values with spin–orbit coupling rest on a further run, with no atom moved. All the others leave it out.", "The hull is built from a list of measured and predicted phases of these elements, in the same method. Most of those were relaxed by a learned potential and then loosely by DFT, which in a few left the potential's cell as it was.", "The formation energy leaves out zero-point energy, which matters with so much hydrogen.", "An organic compound can lie far above the hull and still keep, since its bonds change only over high barriers.", "The groups are judged by their atoms' distances, and leave out bonds to metals.", "A label such as C1 counts that element's sites, in the structure's order.", "The formation energy is relative to graphite, H₂ molecules, N₂ molecules and solid I₂.", "Our list of phases has no other structure of this formula, so none was compared.", "With spin–orbit coupling a gap in r²SCAN+rVV10 is usually too narrow, so it needn't be nearer the real one than the gap without."], "caution": "Some of these results are doubtful; see the notes after them.", "structure": {"cell": {"a": 9.165, "b": 9.553, "c": 15.173, "alpha": 92.19, "beta": 94.53, "gamma": 90.99}, "sites": [["C", "2i", 0.0445, 0.1028, 0.1129], ["C", "2i", 0.0708, 0.0248, 0.0259], ["C", "2i", 0.0714, 0.1454, 0.3075], ["C", "2i", 0.0893, 0.2125, 0.4019], ["C", "2i", 0.1683, 0.3569, 0.2452], ["C", "2i", 0.1629, 0.4264, 0.3384], ["C", "2i", 0.1909, 0.1257, 0.1652], ["C", "2i", 0.3367, 0.1809, 0.3035], ["C", "2i", 0.346, 0.2657, 0.3918], ["H", "2i", -0.0134, 0.258, 0.4194], ["H", "2i", -0.0101, 0.2015, 0.0994], ["H", "2i", 0.0332, 0.8286, 0.7265], ["H", "2i", 0.0284, 0.9608, 0.8505], ["H", "2i", 0.0536, 0.4638, 0.3486], ["H", "2i", 0.0668, 0.3707, 0.2042], ["H", "2i", 0.0819, 0.0319, 0.3074], ["H", "2i", 0.1227, 0.1357, 0.4504], ["H", "2i", 0.1326, 0.0933, 0.9853], ["H", "2i", 0.1397, 0.9341, 0.0397], ["H", "2i", 0.2404, 0.0249, 0.179], ["H", "2i", 0.24, 0.5148, 0.3476], ["H", "2i", 0.2602, 0.3962, 0.2109], ["H", "2i", 0.2663, 0.1862, 0.1284], ["H", "2i", 0.3456, 0.0687, 0.3129], ["H", "2i", 0.3783, 0.1991, 0.4465], ["H", "2i", 0.42, 0.2141, 0.2607], ["H", "2i", 0.4255, 0.3522, 0.3923], ["N", "2i", 0.1896, 0.2021, 0.2544], ["N", "2i", 0.202, 0.3247, 0.4063], ["I", "2i", 0.046, 0.7456, 0.2192], ["I", "2i", 0.1421, 0.5408, 0.9866], ["I", "2i", 0.2309, 0.448, 0.5547], ["I", "2i", 0.2795, 0.5945, 0.7187], ["I", "2i", 0.2815, 0.0132, 0.6171], ["I", "2i", 0.2969, 0.8578, 0.459], ["I", "2i", 0.2882, 0.2008, 0.7979], ["I", "2i", 0.3533, 0.7301, 0.2312], ["I", "2i", 0.383, 0.9275, 0.8831], ["I", "2i", 0.4857, 0.6754, 0.9581]], "relaxed_in": "r²SCAN+rVV10", "before_relaxation": {"source": "a measured one from the Crystallography Open Database", "space_group": "P-1", "cell": {"a": 9.235, "b": 9.574, "c": 15.24, "alpha": 92.22, "beta": 94.47, "gamma": 92.59}, "sites": [["C", "2i", 0.0456, 0.1019, 0.1134], ["C", "2i", 0.0705, 0.0241, 0.026], ["C", "2i", 0.0748, 0.1404, 0.309], ["C", "2i", 0.0917, 0.2115, 0.4016], ["C", "2i", 0.17, 0.3541, 0.2474], ["C", "2i", 0.1709, 0.4266, 0.3402], ["C", "2i", 0.1918, 0.1242, 0.1664], ["C", "2i", 0.3379, 0.1819, 0.3047], ["C", "2i", 0.3454, 0.2639, 0.3933], ["H", "2i", 0.0003, 0.2503, 0.4149], ["H", "2i", 0.004, 0.1913, 0.102], ["H", "2i", 0.0205, 0.8435, 0.7193], ["H", "2i", 0.0212, 0.9529, 0.854], ["H", "2i", 0.0763, 0.4629, 0.3483], ["H", "2i", 0.0781, 0.3675, 0.2142], ["H", "2i", 0.0838, 0.0402, 0.313], ["H", "2i", 0.1155, 0.1425, 0.4447], ["H", "2i", 0.126, 0.0856, 0.9905], ["H", "2i", 0.1275, 0.9434, 0.0383], ["H", "2i", 0.2317, 0.0334, 0.1753], ["H", "2i", 0.2426, 0.5042, 0.3461], ["H", "2i", 0.2472, 0.3957, 0.2159], ["H", "2i", 0.2571, 0.1763, 0.1313], ["H", "2i", 0.3507, 0.0834, 0.3143], ["H", "2i", 0.3714, 0.2022, 0.4404], ["H", "2i", 0.415, 0.2159, 0.2702], ["H", "2i", 0.4203, 0.3385, 0.3945], ["N", "2i", 0.1913, 0.2002, 0.2555], ["N", "2i", 0.2062, 0.3234, 0.4077], ["I", "2i", 0.0599, 0.7359, 0.2206], ["I", "2i", 0.1397, 0.5382, 0.9855], ["I", "2i", 0.2321, 0.4488, 0.5576], ["I", "2i", 0.2748, 0.5952, 0.7185], ["I", "2i", 0.2852, 0.014, 0.6194], ["I", "2i", 0.29, 0.8562, 0.4637], ["I", "2i", 0.2921, 0.1943, 0.7988], ["I", "2i", 0.3583, 0.7364, 0.221], ["I", "2i", 0.3894, 0.9215, 0.8837], ["I", "2i", 0.4907, 0.6744, 0.9551]]}}, "values": {"formation_energy_eV_per_atom": -0.122, "energy_above_hull_meV_per_atom": 119, "cohesive_energy_eV_per_atom": 3.6, "band_gap_eV": 1.07, "gap_is_direct": false, "least_direct_gap_eV": 1.09, "density_g_per_cm3": 3.57, "volume_Å3_per_atom": 16.96, "magnetic_order": "none", "formation_energy_with_spin_orbit_eV_per_atom": -0.12, "band_gap_with_spin_orbit_eV": 0.95, "least_direct_gap_with_spin_orbit_eV": 0.99, "covalent_groups_of_non_metals_per_formula_unit": {"C18H36N4": 1, "I2": 7, "I3": 2}, "dimensions_of_bonding": 1, "is_polar": false, "nearest_neighbours_Å": {"C–H": 1.09, "C–N": 1.47, "N–I": 2.49, "I–I": 2.77}, "neighbours": {"C1 and C2": "2 H at 1.09 to 1.10 Å (106 to 108° apart) and 2 C at 1.51 to 1.53 Å (C–C–C 108 to 113°)", "C3, C4, C5, C6, C7, C8 and C9": "2 H at 1.09 Å (108 to 110° apart), 1 N at 1.47 to 1.51 Å and 1 C at 1.51 to 1.55 Å (N–C–C 109 to 117°)", "H1, H2, H3, H4, H5, H6, H7, H8, H9, H10, H11, H12, H13, H14, H15, H16, H17 and H18": "1 C at 1.09 to 1.10 Å", "N1": "4 C at 1.51 Å", "N2": "3 C at 1.47 Å and 1 I at 2.49 Å", "I1 and I9": "2 I at 2.81 to 3.11 Å (173 to 177° apart)", "I2, I4, I6 and I10": "1 I at 2.77 to 2.85 Å", "I3": "1 N at 2.49 Å and 1 I at 2.81 Å (N–I–I 176°)", "I5 and I8": "2 I (1 at 2.79 to 2.81 and 1 at 3.21 to 3.41 Å) (162 to 176° apart)", "I7": "4 I at 3.07 to 3.41 Å"}, "lowest_mixture_of_other_formulas": [{"formula": "NH4I3", "space_group": "Pnma", "share_of_atoms": 0.41, "formation_energy_eV_per_atom": -0.387, "structure_is_from": "the Materials Project"}, {"formula": "CH4", "space_group": "I-43m", "share_of_atoms": 0.321, "formation_energy_eV_per_atom": -0.258, "structure_is_from": "the Materials Project"}, {"formula": "C", "share_of_atoms": 0.167}, {"formula": "I2", "share_of_atoms": 0.103}], "energy_above_that_mixture_meV_per_atom": 119}, "measured": ["Measured at 123 K: a = 9.235 Å, b = 9.574 Å, c = 15.240 Å, α = 92.22°, β = 94.47° and γ = 92.59° (Peuronen et al., CrystEngComm, 2015; COD 7218348). The relaxed volume is 1.3% smaller. In the measured cell, the relaxed fractional coordinates put every atom within 0.22 Å of its measured place. One I atom's 2 nearest I in the measured crystal lie at a mean of 3.03 Å, and in the relaxed one the same atoms lie at a mean of 3.11 Å. Either the calculation or the measurement may be at fault, since published coordinates are often much less sure than the cell."], "notes_on_the_results": {"notes": ["DFT reaches this structure both by itself and after a learned potential has taken the relaxation's first steps. No distortion of lower symmetry was looked for, except any that an order of spins or orbitals brings, so the crystal may be unstable against one.", "The strongest bonds, judged by their lengths, form chains and separate C₁₈H₃₆N₄I₄ and I₂ groups, and the shortest contact between those is H–I at 2.99 Å. Between atoms other than H it is I–I at 3.45 Å.", "No moments survive from a start with parallel spins.", "The band gap is indirect, from the zone-boundary point k = (0, 0.5, −0.5) to the zone-boundary point k = (0.5, −0.5, 0). The least direct gap lies at the zone-boundary point k = (0.5, 0.5, −0.5). Here k is in the reciprocal axes of the conventional cell.", "Its band edges weren't searched for again with spin–orbit coupling, so its gap with that may be too wide.", "At its size, the gap in r²SCAN+rVV10 is typically 20 to 40% too narrow, by our tests, and can be under half the real one."]}, "run_times": {"relaxation_and_ground_state": ["The learned potential PET-MAD, first guess at the structure, which DFT may not use (78 atoms): 31 s on 4 vCPUs (Intel Xeon).", "r²SCAN+rVV10 single point, 3 runs (78 atoms): from 15 s (6 k-points) to 74 s (8 k-points, spin-polarised) on 16 vCPUs (Intel Xeon), summing to 1.9 min.", "r²SCAN+rVV10 relaxation, 4 runs (78 atoms): from 29 s (6 k-points, 8 steps) to 3.4 min (8 k-points, 17 steps) on 16 vCPUs (Intel Xeon), summing to 8.0 min.", "r²SCAN+rVV10 single point with band energies, 3 runs (78 atoms, 8 k-points): from 31 s (bands at 15 k-points) to 1.8 min (bands at 60 k-points) on 16 vCPUs, summing to 3.2 min.", "r²SCAN+rVV10+SOC single point with band energies (78 atoms, 6 k-points, bands at 9 k-points): 31 s on 16 vCPUs (AMD EPYC).", "Together these used 3.7 vCPU-hours."]}}